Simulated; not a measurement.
{"formula": "Ba4Bi2O", "space_group": "P2_1/m", "property": "effective masses", "method": {"name": "r²SCAN+rVV10 without spin–orbit coupling or phonons, as the bare bands' conductivity masses, averaged over each edge's carriers at 300 K", "program": "The DFT code and BoltzTraP2 26.3.1"}, "notes": ["A carrier's mass is the harmonic mean over directions.", "The distance to the next band is the least at one k-point, among the states within 0.1 eV of the edge.", "Spin–orbit coupling on its heavy atoms can change the masses markedly.", "The remaining notes are on the crystal's structure and ground state.", "The ground state's two gaps alone don't show whether spin–orbit coupling has inverted the bands.", "Without spin–orbit coupling, the gap in r²SCAN+rVV10 of a compound of Pb, Bi or Po can be far wider than the real one, as it is in PbTe and Bi₂Te₃.", "With spin–orbit coupling a gap in r²SCAN+rVV10 is usually too narrow, unless the bands are inverted, so it needn't be nearer the real one than the gap without."], "caution": "Some of these results are doubtful; see the notes after them.", "structure": {"cell": {"a": 7.297, "b": 7.651, "c": 10.478, "beta": 111.38}, "sites": [["Ba", "2e", 0.0863, 0.25, 0.3512], ["Ba", "2e", 0.1312, 0.25, 0.9513], ["Ba", "4f", 0.4808, 0.5025, 0.731], ["Bi", "2e", 0.7009, 0.25, 0.0391], ["Bi", "2e", 0.8061, 0.25, 0.5858], ["O", "2e", 0.2983, 0.25, 0.2117]], "relaxed_in": "r²SCAN+rVV10", "starting_structure": "a calculated one from the Alexandria database"}, "values": {"electron_mass_mₑ": 0.28, "electron_masses_by_direction_mₑ": {"along b": 0.2, "at 6° from the normal to the bc plane": 0.25, "at 6° from c": 0.58}, "electron_density_of_states_mass_mₑ": 0.27, "effective_density_of_conduction_states_at_300_K_per_cm3": 3.4e+18, "conduction_bottom_at": "Γ", "distance_to_the_next_conduction_band_eV": 0.46, "hole_mass_mₑ": 0.69, "hole_masses_by_direction_mₑ": {"at 13° from c": 0.3, "along b": 1.4, "at 13° from the normal to the bc plane": 3.5}, "hole_density_of_states_mass_mₑ": 1.5, "effective_density_of_valence_states_at_300_K_per_cm3": 4.6e+19, "valence_top_at": "Γ", "distance_to_the_next_valence_band_eV": 0.0}, "ground_state": {"method": "r²SCAN+rVV10", "program": "dft", "energy_above_hull_meV_per_atom": 51, "magnetic_order": "none"}, "notes_on_the_results": {"notes": ["Spin–orbit coupling may invert these bands, which would make these masses false.", "The remaining notes are on the crystal's structure and ground state.", "The crystal lies 51 meV per atom above another structure of this formula, one from the Materials Project in space group I4mm."], "on_the_method": {"known_error": "Spin–orbit coupling takes much of this crystal's gap, so these masses can be far off, which our tests don't cover."}}, "run_times": {"this_property": ["r²SCAN+rVV10 single point with band energies, 6 runs (14 atoms, 54 k-points): from 15 s (bands at 35 k-points) to 38 s (bands at 320 k-points) on 16 vCPUs (AMD EPYC), summing to 2.9 min.", "BoltzTraP2, band interpolation and Boltzmann transport (14 atoms, 6 bands, 747 irreducible k-points): 16 s on 4 vCPUs (AMD EPYC).", "Together these used 48 vCPU-minutes."]}}